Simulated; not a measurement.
{"formula": "AlCrSe3", "space_group": "Pnma", "property": "shifts of the vibrations at Γ with pressure", "method": {"name": "harmonic modes at Γ, from force constants by displacements in r²SCAN, in cells with 2% less and more volume, with the shape and atoms relaxed, in the same magnetic order", "program": "The DFT code, with our own scripts for the modes and their slopes", "known_error": "We haven't tested a magnet's slopes against measurement, but in 14 insulators without moments, half of 62 measured slopes, all under 10 cm⁻¹ per GPa, were met within 0.4."}, "notes": ["A Grüneisen parameter is −d ln ν/d ln V, and a slope is that times the frequency over the bulk modulus, both at zero pressure and 0 K.", "Under 50 cm⁻¹ neither a Grüneisen parameter nor a slope counts as a value, since a small error in the forces can change them much.", "In our tests, two codes' Grüneisen parameters differed by up to 0.15 for lines above 170 cm⁻¹, and mostly by up to 0.4 for those from 90 to 150, and none under 90 was compared. For a line near 90 cm⁻¹ that pressure softens fast, they were −5.9 and −4.4.", "Polar modes are taken at their transverse frequencies.", "The remaining notes are on the crystal's structure and ground state.", "r²SCAN can choose the wrong magnetic order, or give one to a crystal that really has none."], "caution": "The crystal's structure or ground state is in some doubt; see the notes after the results.", "values": {"highest_mode_slope_cm-1_per_GPa": 5.6, "highest_mode_gruneisen_parameter": 0.49, "least_gruneisen_parameter_of_modes_from_50_cm-1": -0.2, "modes": [{"frequency_cm-1": 30, "symmetry": "Ag", "allowed_in": "Raman", "gruneisen_parameter": null, "slope_cm-1_per_GPa": null, "kinetic_energy_and_motion": "Se 77%"}, {"frequency_cm-1": 46, "symmetry": "Au", "allowed_in": "neither Raman nor infrared", "gruneisen_parameter": null, "slope_cm-1_per_GPa": null, "kinetic_energy_and_motion": "Se 74%, Cr 20%"}, {"frequency_cm-1": 53, "symmetry": "B1g", "allowed_in": "Raman", "gruneisen_parameter": 0.4, "slope_cm-1_per_GPa": 0.6, "kinetic_energy_and_motion": "Se 76%"}, {"frequency_cm-1": 63, "symmetry": "B3g", "allowed_in": "Raman", "gruneisen_parameter": 0.8, "slope_cm-1_per_GPa": 1.4, "kinetic_energy_and_motion": "Se 73%"}, {"frequency_cm-1": 65, "symmetry": "B1u", "allowed_in": "infrared", "gruneisen_parameter": 0.0, "slope_cm-1_per_GPa": 0.1, "kinetic_energy_and_motion": "Se 81%"}, {"frequency_cm-1": 66, "symmetry": "B3u", "allowed_in": "infrared", "gruneisen_parameter": 0.8, "slope_cm-1_per_GPa": 1.5, "kinetic_energy_and_motion": "Se 77%"}, {"frequency_cm-1": 68, "symmetry": "B2g", "allowed_in": "Raman", "gruneisen_parameter": 1.3, "slope_cm-1_per_GPa": 2.5, "kinetic_energy_and_motion": "Se 79%, Al 16%"}, {"frequency_cm-1": 85, "symmetry": "Ag", "allowed_in": "Raman", "gruneisen_parameter": 0.8, "slope_cm-1_per_GPa": 1.8, "kinetic_energy_and_motion": "Se 80%"}, {"frequency_cm-1": 85, "symmetry": "Au", "allowed_in": "neither Raman nor infrared", "gruneisen_parameter": 0.0, "slope_cm-1_per_GPa": 0.1, "kinetic_energy_and_motion": "Se 78%, Al 19%"}, {"frequency_cm-1": 86, "symmetry": "B2g", "allowed_in": "Raman", "gruneisen_parameter": 0.5, "slope_cm-1_per_GPa": 1.1, "kinetic_energy_and_motion": "Se 81%, Cr 16%"}, {"frequency_cm-1": 88, "symmetry": "B1u", "allowed_in": "infrared", "gruneisen_parameter": 1.3, "slope_cm-1_per_GPa": 3.2, "kinetic_energy_and_motion": "Se 79%"}, {"frequency_cm-1": 96, "symmetry": "B3u", "allowed_in": "infrared", "gruneisen_parameter": 0.5, "slope_cm-1_per_GPa": 1.4, "kinetic_energy_and_motion": "Se 84%"}, {"frequency_cm-1": 101, "symmetry": "B3g", "allowed_in": "Raman", "gruneisen_parameter": 0.0, "slope_cm-1_per_GPa": 0.0, "kinetic_energy_and_motion": "Se 81%"}, {"frequency_cm-1": 105, "symmetry": "B2u", "allowed_in": "infrared", "gruneisen_parameter": -0.2, "slope_cm-1_per_GPa": -0.6, "kinetic_energy_and_motion": "Se 77%, Al 16%"}, {"frequency_cm-1": 111, "symmetry": "B1g", "allowed_in": "Raman", "gruneisen_parameter": 0.0, "slope_cm-1_per_GPa": -0.1, "kinetic_energy_and_motion": "Se 78%"}, {"frequency_cm-1": 112, "symmetry": "Ag", "allowed_in": "Raman", "gruneisen_parameter": 0.8, "slope_cm-1_per_GPa": 2.5, "kinetic_energy_and_motion": "Se 86%"}, {"frequency_cm-1": 115, "symmetry": "B2g", "allowed_in": "Raman", "gruneisen_parameter": 1.1, "slope_cm-1_per_GPa": 3.6, "kinetic_energy_and_motion": "Se 87%"}, {"frequency_cm-1": 134, "symmetry": "B3u", "allowed_in": "infrared", "gruneisen_parameter": 0.8, "slope_cm-1_per_GPa": 3.0, "kinetic_energy_and_motion": "Se 90%"}, {"frequency_cm-1": 140, "symmetry": "B2u", "allowed_in": "infrared", "gruneisen_parameter": 0.6, "slope_cm-1_per_GPa": 2.4, "kinetic_energy_and_motion": "Se 100%"}, {"frequency_cm-1": 143, "symmetry": "B1g", "allowed_in": "Raman", "gruneisen_parameter": 0.6, "slope_cm-1_per_GPa": 2.4, "kinetic_energy_and_motion": "Se 98%"}, {"frequency_cm-1": 144, "symmetry": "Au", "allowed_in": "neither Raman nor infrared", "gruneisen_parameter": 0.5, "slope_cm-1_per_GPa": 2.0, "kinetic_energy_and_motion": "Se 99%"}, {"frequency_cm-1": 146, "symmetry": "B3g", "allowed_in": "Raman", "gruneisen_parameter": 0.5, "slope_cm-1_per_GPa": 2.2, "kinetic_energy_and_motion": "Se 99%"}, {"frequency_cm-1": 148, "symmetry": "B1u", "allowed_in": "infrared", "gruneisen_parameter": 0.1, "slope_cm-1_per_GPa": 0.4, "kinetic_energy_and_motion": "Se 94%"}, {"frequency_cm-1": 151, "symmetry": "B2g", "allowed_in": "Raman", "gruneisen_parameter": 0.1, "slope_cm-1_per_GPa": 0.4, "kinetic_energy_and_motion": "Se 89%"}, {"frequency_cm-1": 151, "symmetry": "Ag", "allowed_in": "Raman", "gruneisen_parameter": 0.5, "slope_cm-1_per_GPa": 2.2, "kinetic_energy_and_motion": "Se 91%"}, {"frequency_cm-1": 158, "symmetry": "B2g", "allowed_in": "Raman", "gruneisen_parameter": 0.9, "slope_cm-1_per_GPa": 3.8, "kinetic_energy_and_motion": "Se 97%"}, {"frequency_cm-1": 160, "symmetry": "B1u", "allowed_in": "infrared", "gruneisen_parameter": 0.7, "slope_cm-1_per_GPa": 3.1, "kinetic_energy_and_motion": "Se 92%"}, {"frequency_cm-1": 167, "symmetry": "Ag", "allowed_in": "Raman", "gruneisen_parameter": 0.5, "slope_cm-1_per_GPa": 2.4, "kinetic_energy_and_motion": "Se 91%"}, {"frequency_cm-1": 168, "symmetry": "B3u", "allowed_in": "infrared", "gruneisen_parameter": 0.5, "slope_cm-1_per_GPa": 2.4, "kinetic_energy_and_motion": "Se 95%"}, {"frequency_cm-1": 196, "symmetry": "B3u", "allowed_in": "infrared", "gruneisen_parameter": 0.63, "slope_cm-1_per_GPa": 3.4, "kinetic_energy_and_motion": "Se 92%"}, {"frequency_cm-1": 199, "symmetry": "B1u", "allowed_in": "infrared", "gruneisen_parameter": 0.68, "slope_cm-1_per_GPa": 3.8, "kinetic_energy_and_motion": "Se 94%"}, {"frequency_cm-1": 209, "symmetry": "Ag", "allowed_in": "Raman", "gruneisen_parameter": 0.49, "slope_cm-1_per_GPa": 2.8, "kinetic_energy_and_motion": "Se 92%"}, {"frequency_cm-1": 214, "symmetry": "B2g", "allowed_in": "Raman", "gruneisen_parameter": 0.65, "slope_cm-1_per_GPa": 3.9, "kinetic_energy_and_motion": "Se 93%"}, {"frequency_cm-1": 227, "symmetry": "B2g", "allowed_in": "Raman", "gruneisen_parameter": 0.87, "slope_cm-1_per_GPa": 5.5, "kinetic_energy_and_motion": "Cr 77%, Se 19%"}, {"frequency_cm-1": 227, "symmetry": "Ag", "allowed_in": "Raman", "gruneisen_parameter": 1.04, "slope_cm-1_per_GPa": 6.6, "kinetic_energy_and_motion": "Cr 75%, Se 22%"}, {"frequency_cm-1": 238, "symmetry": "B1g", "allowed_in": "Raman", "gruneisen_parameter": 0.86, "slope_cm-1_per_GPa": 5.7, "kinetic_energy_and_motion": "Cr 77%, Se 23%"}, {"frequency_cm-1": 238, "symmetry": "B3g", "allowed_in": "Raman", "gruneisen_parameter": 0.84, "slope_cm-1_per_GPa": 5.6, "kinetic_energy_and_motion": "Cr 77%, Se 23%"}, {"frequency_cm-1": 246, "symmetry": "B2u", "allowed_in": "infrared", "gruneisen_parameter": 0.8, "slope_cm-1_per_GPa": 5.5, "kinetic_energy_and_motion": "Cr 76%, Se 24%"}, {"frequency_cm-1": 246, "symmetry": "Au", "allowed_in": "neither Raman nor infrared", "gruneisen_parameter": 0.79, "slope_cm-1_per_GPa": 5.4, "kinetic_energy_and_motion": "Cr 76%, Se 24%"}, {"frequency_cm-1": 248, "symmetry": "B1u", "allowed_in": "infrared", "gruneisen_parameter": 0.99, "slope_cm-1_per_GPa": 6.9, "kinetic_energy_and_motion": "Cr 72%, Se 25%"}, {"frequency_cm-1": 251, "symmetry": "B3u", "allowed_in": "infrared", "gruneisen_parameter": 0.72, "slope_cm-1_per_GPa": 5.0, "kinetic_energy_and_motion": "Cr 71%, Se 24%"}, {"frequency_cm-1": 266, "symmetry": "Ag", "allowed_in": "Raman", "gruneisen_parameter": 0.8, "slope_cm-1_per_GPa": 5.9, "kinetic_energy_and_motion": "Cr 75%, Se 24%"}, {"frequency_cm-1": 267, "symmetry": "B3u", "allowed_in": "infrared", "gruneisen_parameter": 0.68, "slope_cm-1_per_GPa": 5.1, "kinetic_energy_and_motion": "Cr 70%, Se 27%"}, {"frequency_cm-1": 269, "symmetry": "B1u", "allowed_in": "infrared", "gruneisen_parameter": 0.56, "slope_cm-1_per_GPa": 4.2, "kinetic_energy_and_motion": "Cr 72%, Se 24%"}, {"frequency_cm-1": 273, "symmetry": "B2g", "allowed_in": "Raman", "gruneisen_parameter": 0.66, "slope_cm-1_per_GPa": 5.0, "kinetic_energy_and_motion": "Cr 80%, Se 20%"}, {"frequency_cm-1": 333, "symmetry": "B2u", "allowed_in": "infrared", "gruneisen_parameter": 0.53, "slope_cm-1_per_GPa": 4.9, "kinetic_energy_and_motion": "Al 75%, Se 25%; stretches Al–Se"}, {"frequency_cm-1": 334, "symmetry": "B1g", "allowed_in": "Raman", "gruneisen_parameter": 0.53, "slope_cm-1_per_GPa": 4.9, "kinetic_energy_and_motion": "Al 75%, Se 25%; stretches Al–Se"}, {"frequency_cm-1": 334, "symmetry": "Au", "allowed_in": "neither Raman nor infrared", "gruneisen_parameter": 0.52, "slope_cm-1_per_GPa": 4.8, "kinetic_energy_and_motion": "Al 75%, Se 25%; stretches Al–Se"}, {"frequency_cm-1": 334, "symmetry": "B3g", "allowed_in": "Raman", "gruneisen_parameter": 0.52, "slope_cm-1_per_GPa": 4.8, "kinetic_energy_and_motion": "Al 75%, Se 25%; stretches Al–Se"}, {"frequency_cm-1": 374, "symmetry": "Ag", "allowed_in": "Raman", "gruneisen_parameter": 0.46, "slope_cm-1_per_GPa": 4.8, "kinetic_energy_and_motion": "Al 77%, Se 20%; stretches Al–Se"}, {"frequency_cm-1": 376, "symmetry": "B3u", "allowed_in": "infrared", "gruneisen_parameter": 0.54, "slope_cm-1_per_GPa": 5.6, "kinetic_energy_and_motion": "Al 80%, Se 16%; stretches Al–Se"}, {"frequency_cm-1": 385, "symmetry": "B1u", "allowed_in": "infrared", "gruneisen_parameter": 0.48, "slope_cm-1_per_GPa": 5.2, "kinetic_energy_and_motion": "Al 80%, Se 18%; stretches Al–Se"}, {"frequency_cm-1": 387, "symmetry": "Ag", "allowed_in": "Raman", "gruneisen_parameter": 0.8, "slope_cm-1_per_GPa": 8.6, "kinetic_energy_and_motion": "Al 79%, Se 18%; stretches Al–Se"}, {"frequency_cm-1": 389, "symmetry": "B3u", "allowed_in": "infrared", "gruneisen_parameter": 0.75, "slope_cm-1_per_GPa": 8.1, "kinetic_energy_and_motion": "Al 76%, Se 21%; stretches Al–Se"}, {"frequency_cm-1": 391, "symmetry": "B1u", "allowed_in": "infrared", "gruneisen_parameter": 0.72, "slope_cm-1_per_GPa": 7.9, "kinetic_energy_and_motion": "Al 78%, Se 18%; stretches Al–Se"}, {"frequency_cm-1": 397, "symmetry": "B2g", "allowed_in": "Raman", "gruneisen_parameter": 0.65, "slope_cm-1_per_GPa": 7.1, "kinetic_energy_and_motion": "Al 78%, Se 19%; stretches Al–Se"}, {"frequency_cm-1": 409, "symmetry": "B2g", "allowed_in": "Raman", "gruneisen_parameter": 0.49, "slope_cm-1_per_GPa": 5.6, "kinetic_energy_and_motion": "Al 84%, Se 16%; stretches Al–Se"}], "bulk_modulus_GPa": 36, "percent_change_of_axes_for_1_percent_of_volume": {"a": 0.44, "b": 0.22, "c": 0.34}}, "structure": {"cell": {"a": 10.248, "b": 3.756, "c": 12.445}, "sites": [["Al", "4c", 0.2324, 0.25, 0.2072], ["Cr", "4c", 0.4038, 0.25, 0.8897], ["Se", "4c", 0.2656, 0.25, 0.3947], ["Se", "4c", 0.4077, 0.25, 0.6802], ["Se", "4c", 0.4252, 0.25, 0.0961]], "relaxed_in": "r²SCAN", "starting_structure": "a guess, made by putting other elements into another crystal's structure, and relaxing or resizing it with learned potentials"}, "ground_state": {"method": "r²SCAN", "program": "dft", "energy_above_hull_meV_per_atom": 0, "magnetic_order": "ferromagnetic", "kind_of_order_is_decided_in_this_method": false}, "notes_on_the_results": {"notes": ["A separate calculation of its harmonic spectrum, by frozen waves, found no imaginary mode at its own wavevectors.", "The remaining notes are on the crystal's structure and ground state.", "The magnetic order is undecided, since the lowest states are too close to rank with confidence.", "Without a U, the gap in r²SCAN of a compound with moments on an open d shell can be several times too narrow."]}, "run_times": {"this_property": ["r²SCAN relaxation in a fixed cell, 6 runs (20 atoms, 84 k-points, spin-polarised): from 40 s to 62 s (both of those: 3 steps) on 16 vCPUs (Intel Xeon), summing to 5.3 min.", "r²SCAN finite-difference Γ-point phonons with their ground state, 4 runs (20 atoms, spin-polarised): from 10 min (60 k-points) to 54 min (180 k-points) on 16 vCPUs, summing to 1.8 h.", "Together these used 31 vCPU-hours."]}}